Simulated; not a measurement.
{"material": "amorphous Ge₃₇Te₃₄Se₂₉", "family": "selector and phase-change alloys", "design": {"base": "Se", "second": "Ge", "second_percent": 37, "third": "Te", "third_percent": 34, "fourth": null, "fourth_percent": 0}, "nominal_atomic_percent": {"Ge": 37.0, "Se": 29.0, "Te": 34.0}, "method": "One cell of this glass, which learned potentials quenched from the melt and DFT then relaxed. One cell's values scatter about the glass's. The melts were cooled under a load, which was chosen to bring six trial glasses near their measured densities. So fast a quench leaves more disorder than a real glass has, and the composition may really crystallise or unmix. VASP then calculated the cells in r²SCAN+rVV10 at one k-point, without spin. A cell counts as relaxed if no force is over 0.15 eV/Å. A learned potential proposes how the ions follow a strain or a field, and directions in which it slides are pinned. That can leave one cell's modulus a fifth too high. The moduli are Voigt's averages, an upper bound. Neighbours are counted within 0.4 Å of the sum of their covalent radii but not across four-membered rings, and their means are over the atoms. The mean bond length averages each kind of bond's median. The formation energy is from the elements' crystals and molecules, whose runs had their own cutoff and k-meshes, with no correction. The electrons' responses are plain r²SCAN's. The spectrum is of independent electrons on a finer mesh, with the empty bands raised by HSE06's shift. Tauc's line is fitted where α is 100,000 to 400,000 per cm. The index is at 1550 nm, from that spectrum alone. The index leaves out the defects' absorption, below the Tauc gap or under 0.25 eV in r²SCAN. A nearly gapless cell's index can be a fifth from the others'.", "check_against_measurements": {"summary": "Against measurements on chalcogenide films and glasses, this method's mean error, and its root-mean-square error in a change, were: density 3% low and 4% (32 cases, and 1 with no value); Young's modulus 14% low and 20% (32 cases); index 7% high and 11% (18 cases); dielectric constant κ 4% high and 24% (8 cases, and 2 with no value); Tauc gap 22% low and 29% (27 cases). Over amorphous materials of all sorts, they were 1% high and 2% for 50 bond lengths, and 1% high and 13% for 53 coordination numbers. Between like materials the Tauc gap did no better than predicting no change. There were too few cases to judge dielectric constant κ. No formation energy or thermal conductivity was compared.", "properties": {"density": {"bar": "met", "least_change_taken_as_resolved": "10%"}, "Young's modulus": {"bar": "missed, with an error in a change of 20%, against a bar of 13% and 44% for predicting no change", "least_change_taken_as_resolved": "22%"}, "refractive index": {"bar": "missed, with an error in a change of 11%, against a bar of 3.5% and 22% for predicting no change", "least_change_taken_as_resolved": "13%"}, "mean bond length": {"bar": "missed, with an error in a change of 2.7% among films, against a bar of 2% and 22% for predicting no change", "least_change_taken_as_resolved": "4%"}, "mean coordination number": {"bar": "missed, with an error in a change of 13% (15% among films), against a bar of 10% and 69% for predicting no change", "least_change_taken_as_resolved": "17%"}}, "failed": {"Tauc gap, between like materials": "an error in a change of 29%, against a bar of 9% and 24% for predicting no change"}}, "atoms_in_the_cell": {"Ge": 37, "Se": 29, "Te": 34}, "density_g_per_cm3": 4.868, "youngs_modulus_gpa": 19.999, "mean_coordination": 2.72, "mean_bond_length_angstrom": 2.533, "formation_energy_ev_per_atom": -0.056, "static_dielectric_constant": 18.611, "refractive_index": 3.462, "tauc_gap_ev": 0.847, "bulk_modulus_gpa": 16.307, "shear_modulus_gpa": 7.718, "electronic_dielectric_constant": 10.807, "hse06_gap_between_levels_at_gamma_ev": 1.019, "failures": [], "structure_from_the_learned_potential": {"cubic_cell_side_angstrom": 14.595, "positions_angstrom": {"Ge": [[4.556, 9.165, 12.339], [10.125, 10.289, 14.057], [2.101, 9.259, 13.299], [7.052, 2.723, 2.506], [3.118, 11.264, 1.795], [3.03, 8.18, 4.355], [12.655, 7.527, 13.46], [6.252, 2.229, 14.191], [7.648, 8.631, 4.128], [6.361, 10.604, 0.535], [0.504, 7.809, 2.017], [13.285, 11.578, 0.025], [12.88, 1.761, 2.609], [7.05, 6.021, 7.299], [4.788, 10.918, 8.75], [13.668, 0.856, 7.496], [13.379, 8.928, 5.27], [10.396, 1.369, 2.489], [2.091, 0.727, 5.342], [2.464, 13.845, 10.822], [0.194, 3.277, 5.184], [0.635, 6.752, 7.322], [0.722, 7.354, 10.948], [9.82, 4.645, 8.716], [4.955, 2.223, 11.159], [6.356, 3.122, 9.376], [13.502, 5.156, 13.244], [0.99, 13.706, 0.03], [0.206, 2.028, 14.028], [3.648, 8.705, 8.931], [11.872, 2.647, 11.287], [0.267, 5.688, 5.068], [8.417, 9.665, 7.583], [9.715, 12.823, 2.421], [6.709, 10.718, 3.064], [11.818, 11.8, 7.601], [1.183, 11.456, 7.027]], "Se": [[4.524, 12.084, 0.087], [2.223, 5.911, 3.775], [0.707, 5.547, 9.35], [8.743, 4.564, 6.57], [13.419, 0.175, 0.02], [13.674, 8.503, 7.591], [0.746, 11.932, 13.127], [8.151, 3.384, 0.488], [7.667, 12.779, 3.704], [6.189, 8.495, 14.011], [1.502, 2.178, 3.518], [9.492, 8.959, 5.571], [11.282, 14.001, 3.778], [2.887, 7.488, 6.952], [8.644, 1.932, 4.047], [5.181, 4.793, 8.108], [13.261, 8.442, 11.311], [1.741, 9.399, 10.122], [1.35, 12.788, 2.213], [11.022, 0.44, 11.734], [2.977, 1.555, 10.092], [5.504, 1.169, 1.582], [2.734, 8.934, 1.194], [5.862, 4.47, 3.609], [13.47, 9.09, 0.521], [12.256, 11.07, 5.333], [2.358, 0.988, 14.112], [0.772, 9.497, 3.998], [11.696, 11.471, 12.761]], "Te": [[14.382, 14.321, 10.115], [8.072, 11.795, 13.603], [1.861, 6.502, 13.086], [4.831, 7.137, 10.604], [10.823, 14.214, 7.365], [12.311, 2.668, 5.172], [14.002, 11.652, 9.091], [0.152, 13.572, 5.614], [4.52, 14.502, 4.821], [5.357, 2.303, 5.867], [10.528, 10.392, 2.059], [10.029, 7.82, 13.303], [1.568, 2.502, 7.291], [3.138, 12.898, 8.253], [4.337, 11.161, 4.101], [5.798, 7.577, 5.612], [11.934, 3.142, 8.731], [12.601, 6.651, 4.183], [14.507, 2.638, 11.481], [10.303, 10.454, 9.198], [14.262, 4.046, 1.023], [9.463, 14.529, 0.526], [6.643, 11.509, 7.018], [4.649, 3.961, 13.088], [9.488, 14.455, 9.824], [8.339, 7.145, 2.132], [10.951, 4.299, 12.99], [6.466, 0.426, 12.313], [5.758, 6.266, 1.772], [6.966, 1.138, 7.817], [8.254, 4.159, 10.75], [5.882, 11.139, 11.051], [7.936, 7.601, 9.33], [10.663, 7.064, 8.962]]}}, "structure_relaxed_by_dft": {"cubic_cell_side_angstrom": 14.702, "positions_angstrom": {"Ge": [[4.534, 9.18, 12.412], [10.103, 10.225, 14.215], [2.075, 9.386, 13.432], [7.159, 2.705, 2.521], [3.057, 11.419, 1.684], [2.918, 8.327, 4.62], [12.761, 7.486, 13.669], [6.346, 2.24, 14.283], [7.601, 8.748, 4.132], [6.295, 10.617, 0.497], [0.437, 7.885, 2.164], [13.195, 11.671, 0.119], [13.072, 1.944, 2.517], [7.116, 6.095, 7.299], [4.763, 10.856, 8.783], [13.713, 0.886, 7.499], [13.326, 8.996, 5.401], [10.578, 1.281, 2.418], [2.102, 0.738, 5.369], [2.557, 13.908, 11.033], [0.178, 3.28, 5.204], [0.521, 6.757, 7.41], [0.678, 7.423, 11.058], [9.943, 4.761, 8.745], [5.111, 2.182, 11.175], [6.492, 3.193, 9.429], [13.641, 5.071, 13.819], [0.933, 13.848, 14.544], [0.936, 2.374, 14.046], [3.614, 8.636, 9.001], [12.282, 2.709, 11.31], [0.243, 5.721, 5.101], [8.42, 9.802, 7.613], [9.7, 12.875, 2.425], [6.64, 10.809, 3.02], [11.911, 11.927, 7.777], [1.088, 11.494, 7.081]], "Se": [[4.521, 12.155, 14.678], [2.246, 6.048, 3.884], [0.615, 5.592, 9.48], [8.858, 4.666, 6.592], [13.819, 0.69, 14.647], [13.871, 8.649, 7.728], [0.362, 12.05, 13.165], [8.217, 3.424, 0.497], [7.639, 12.864, 3.674], [6.141, 8.481, 14.129], [1.472, 2.157, 3.52], [9.464, 9.13, 5.579], [11.365, 13.993, 3.676], [2.849, 7.32, 7.088], [8.744, 1.776, 3.98], [5.273, 4.821, 8.143], [13.325, 8.48, 11.534], [1.739, 9.434, 10.231], [1.32, 12.988, 2.06], [11.416, 0.471, 11.721], [3.293, 1.347, 9.974], [5.532, 1.23, 1.559], [2.703, 9.09, 1.204], [5.997, 4.444, 3.7], [13.458, 9.121, 0.629], [12.319, 11.234, 5.535], [2.655, 0.497, 13.692], [0.688, 9.607, 4.119], [11.67, 11.409, 12.924]], "Te": [[14.632, 14.537, 10.22], [8.077, 11.762, 13.704], [1.836, 6.644, 13.238], [4.829, 7.098, 10.711], [10.942, 14.339, 7.453], [12.436, 2.493, 5.245], [14.082, 11.779, 9.237], [0.134, 13.692, 5.661], [4.552, 14.611, 4.896], [5.484, 2.271, 5.928], [10.435, 10.399, 2.124], [10.118, 7.732, 13.509], [1.59, 2.527, 7.303], [3.116, 12.834, 8.309], [4.238, 11.338, 3.99], [5.79, 7.597, 5.619], [12.106, 3.314, 8.761], [12.794, 6.703, 3.903], [0.221, 2.625, 11.342], [10.25, 10.651, 9.298], [13.494, 4.571, 1.808], [9.555, 14.522, 0.45], [6.563, 11.515, 7.009], [4.673, 3.873, 13.127], [9.707, 0.034, 9.948], [8.282, 7.23, 2.125], [11.191, 4.184, 13.077], [6.716, 0.494, 12.372], [5.745, 6.212, 1.852], [7.233, 1.266, 7.85], [8.37, 4.321, 10.796], [6.006, 11.023, 11.036], [7.983, 7.716, 9.348], [10.722, 7.206, 9.019]]}}, "run_times": ["melt and quench on a learned NEP in LAMMPS, and an anneal on PET-MAD-S 1.6, 6 runs (100 atoms): 990 to 1,355 s each on 4 vCPUs (AMD EPYC).", "r²SCAN+rVV10 relaxation in VASP, 6 runs (100 atoms): 687 to 1,563 s each on 16 vCPUs (AMD EPYC).", "r²SCAN response to a field in VASP, 4 runs (100 atoms): 2,495 to 4,052 s each on 16 vCPUs (AMD EPYC).", "r²SCAN+rVV10 force constants in VASP, 4 runs (100 atoms): 489 to 977 s each on 16 vCPUs (AMD EPYC).", "r²SCAN+rVV10 elastic constants in VASP, 6 runs (100 atoms): 946 to 1,391 s each on 16 vCPUs (AMD EPYC).", "HSE06 levels in VASP, 4 runs (100 atoms): 191 to 345 s each on 16 vCPUs (AMD EPYC, Intel Xeon).", "r²SCAN optical spectrum in VASP, 4 runs (100 atoms): 418 to 891 s each on 16 vCPUs (AMD EPYC)."]}